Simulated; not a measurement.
{"formula": "K2MnSnTe4", "space_group": "I-42m", "property": "refractive index and optical absorption", "method": {"name": "r²SCAN+rVV10 by independent particles, moved to HSE06's gap, without excitons, local fields, phonons or spin–orbit coupling", "program": "dft", "known_error": "We have no test on magnets, and in our tests on 54 other crystals with direct gaps over 1.2 eV, it missed the refractive index measured below the gap by 3% on average."}, "notes": ["In a magnet one shift for all transitions is crude, and those within an ion's own shell, which colour many such crystals, are missing. If p, d or f levels of Te form a band edge, spin–orbit coupling mixes them, which can brighten a weak or forbidden transition, though not one that parity forbids.", "Spin–orbit coupling, which is left out, narrows the band gap by an estimated 0.11 eV, and may move the onsets by as much.", "The onsets share the error of HSE06's gap. In our tests on eight chalcogenides of divalent manganese, HSE06 missed the measured gap by 0.3 eV on average, and was about 1 eV too narrow in the one oxide.", "The remaining notes are on the crystal's structure and ground state.", "Without a U, the gap in r²SCAN+rVV10 of a compound with moments on an open d shell can be several times too narrow.", "With spin–orbit coupling a gap in r²SCAN+rVV10 is usually too narrow, so it needn't be nearer the real one than the gap without.", "r²SCAN+rVV10 can choose the wrong magnetic order, or give one to a crystal that really has none."], "caution": "Some of these results are doubtful; see the notes after them.", "structure": {"cell": {"a": 8.593, "c": 7.195}, "sites": [["K", "4c", 0, 0.5, 0], ["Mn", "2a", 0, 0, 0], ["Sn", "2b", 0, 0, 0.5], ["Te", "8i", 0.1743, 0.1743, 0.2512]], "relaxed_in": "r²SCAN+rVV10", "starting_structure": "a calculated one, made by putting other elements into a structure from the Materials Project or the Crystallography Open Database and relaxing it with the learned potential PET-OMat"}, "values": {"refractive_index_at_long_wavelengths": 2.65, "electronic_permittivity": 7.02, "refractive_index_at_589_nm": 3.26, "refractive_index_at_589_nm_by_polarisation": {"across c": 3.0, "along c": 3.73}, "birefringence_at_long_wavelengths": 0.349, "birefringence_at_589_nm": 0.743, "abbe_number": null, "onset_of_direct_absorption_at_1_per_μm_eV": 2.0, "onset_above_band_gap_eV": 0.48, "onset_of_direct_absorption_at_10_per_μm_eV": 2.24, "direct_absorption_at_589_nm_per_μm": 3.1, "efficiency_of_an_ideal_solar_cell_0.5_μm_thick_by_direct_absorption_percent": 17.4}, "ground_state": {"method": "r²SCAN+rVV10", "program": "dft", "energy_above_hull_meV_per_atom": 0, "magnetic_order": "antiferromagnetic"}, "notes_on_the_results": {"notes": ["Every transition is moved up by 0.55 eV, which makes the least direct gap 1.80 eV, as in HSE06. The band gap in HSE06 is 1.52 eV, and without phonons nothing is absorbed between the two.", "The transition across r²SCAN+rVV10's least direct gap is weak: its Kane energy 2|p|²/m is 0.07 eV, as a mean over polarisations (0.10 across c and 0.00 along c). The first transition at that point whose mean Kane energy is 1 eV or more lies 1.68 eV higher.", "The polarisations' onsets lie close together: their spread, from where one reaches 1 per μm to where all do, is 0.07 eV.", "Up to 9 eV, the mean ε₂, smoothed by 0.1 eV, has peaks of 5.5 at 3.3 eV and 9.6 at 4.3 eV.", "Light of 589 nm lies above the direct gap, so the index there is the real part of a complex one, which we haven't tested and which can change fast with the wavelength. The mean index rises by 0.1430 from 656 to 486 nm, for an Abbe number of 15.8, which doesn't count, since the crystal absorbs at or near those wavelengths.", "Sunlight (AM1.5G) offers 28.3 mA/cm² above the band gap of 1.52 eV, of which a film 500 nm thick on a mirror, with no reflection at its front, absorbs 15.6 by direct transitions. With only the radiative loss of a perfect absorber with that gap, a film's efficiency would be 17.4%.", "The order of its spins splits polarisations that the given structure makes alike, so the spread of the onsets is unsure, and the birefringence may owe something to that order."]}, "run_times": {"this_property": ["HSE06 single point with band energies (16 atoms, 16 k-points, bands at 4 k-points, spin-polarised): 2.2 min on 16 vCPUs (Intel Xeon).", "PBEsol+U single point (16 atoms, 4 k-points, spin-polarised): 14 s on 4 vCPUs (Intel Xeon).", "HSE06 single point (16 atoms, 16 k-points, spin-polarised): 36 s on 16 vCPUs (Intel Xeon).", "r²SCAN+rVV10 single point with independent-particle optics (16 atoms, 108 k-points, 213 bands, k·p interpolation between the k-points, spin-polarised): 2.0 min on 16 vCPUs (AMD EPYC).", "r²SCAN+rVV10 single point with independent-particle optics (16 atoms, 108 k-points, 1 k-point for the optics, 37 empty bands, spin-polarised): 64 s on 16 vCPUs (AMD EPYC).", "Together these used 96 vCPU-minutes."]}}